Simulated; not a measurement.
{"formula": "MnNiRh4Ga2", "space_group": "P4/mmm", "property": "plasma frequency and Fermi velocity", "method": {"name": "r²SCAN", "program": "The DFT code and BoltzTraP2 26.3.1", "known_error": "In our tests on 28 metals, its plasma frequencies missed the measured ones by 13% in the median and were mostly too high, most of all in the magnets Fe and FeSn, at 1.7 and 2.6 times the measured."}, "notes": ["BoltzTraP2 interpolated the bands from 189 irreducible k-points. The sums over the Fermi surface are at 300 K, without spin–orbit coupling. The plasma frequency is Drude's, unscreened. All electrons are taken to have one mean free path λ, which isn't calculated. Correlations that make electrons heavier are left out.", "These are the figures of the magnetic order that is given, and can change much with that order.", "The remaining notes are on the crystal's structure and ground state.", "r²SCAN can give a metal moments that are too large, or that the real one lacks, and can choose the wrong order."], "values": {"plasma_frequency_eV": 3.96, "rms_fermi_velocity_1e5_m_per_s": 5.38, "resistivity_times_mean_free_path_1e-16_ohm_m2": 23.0, "lowest_plasma_frequency_eV": 3.87, "highest_plasma_frequency_eV": 4.01, "resistivity_times_mean_free_path_along_best_axis_1e-16_ohm_m2": 21.7, "resistivity_times_mean_free_path_along_worst_axis_1e-16_ohm_m2": 25.9, "spin_polarisation_of_current_percent": 84}, "structure": {"cell": {"a": 4.226, "c": 5.973}, "sites": [["Mn", "1a", 0, 0, 0], ["Ni", "1d", 0.5, 0.5, 0.5], ["Rh", "4i", 0, 0.5, 0.2563], ["Ga", "1b", 0, 0, 0.5], ["Ga", "1c", 0.5, 0.5, 0]], "relaxed_in": "r²SCAN", "starting_structure": "a calculated one from the Open Quantum Materials Database"}, "ground_state": {"method": "r²SCAN", "program": "dft", "energy_above_hull_meV_per_atom": 0, "magnetic_order": "ferromagnetic"}, "notes_on_the_results": {"notes": ["The plasma frequency is 4.01 eV in the ab plane and 3.87 along c, with a root mean square of 3.96.", "The resistivity times λ is 21.7 × 10⁻¹⁶ Ω m² in the ab plane and 25.9 along c, with a harmonic mean of 23.0.", "The mean plasma frequency is 3.80 eV for the majority spin and 1.13 eV for the minority spin, which add in squares. In these sums the two spins have 0.09 and 0.19 states per eV and atom, with root-mean-square velocities of 9.09 and 1.86 × 10⁵ m/s. With one relaxation time, the current's spin polarisation is 84%, in favour of the majority spin."]}, "run_times": {"this_property": ["r²SCAN single point with band energies, 3 runs (8 atoms, 810 k-points, spin-polarised): from 13 s (bands at 75 k-points) to 21 s (bands at 320 k-points) on 16 vCPUs (AMD EPYC), summing to 51 s.", "BoltzTraP2, band interpolation and Boltzmann transport, 2 runs (8 atoms, 13 bands): 22 s (75 irreducible k-points) and 26 s (189 irreducible k-points) on 4 vCPUs (AMD EPYC).", "Together these used 17 vCPU-minutes."]}}